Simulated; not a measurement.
{"formula": "C24H16CoN10Se2", "space_group": "P-1", "property": "electric field gradients and quadrupole couplings", "method": {"name": "r²SCAN+rVV10", "program": "dft", "known_error": "In our tests on 74 crystals, none a known magnet or with a U, 83 quadrupole couplings lay typically 10% from the measured ones, but small ones can be far off, and in four salts with nearly degenerate d orbitals Fe's Mössbauer splittings were mostly 1.6 to 3 times too large."}, "notes": ["The gradients are for atoms at rest. Vzz is the tensor's principal value of largest size. A coupling is the size of eQVzz/h, for the isotope's tabulated quadrupole moment Q (Stone, IAEA, INDC(NDS)-0833, 2021). A site's number counts its element's sites in the structure's order.", "The gradients are those of the magnetic state, whose order, uneven filling of the orbitals or slight distortion can give a site a gradient or an asymmetry that the structure's symmetry forbids. Where it makes a site's atoms differ, the largest is given. An NQR line leaves out the hyperfine field of that order, which would split it.", "Our tests had no ²H, and no ¹⁴N in a molecule. Where water or a CH₃, NH₃ or NH₄ group turns, a measured coupling is an average, and can be far smaller.", "The remaining notes are on the crystal's structure and ground state.", "Without a U, the gap in r²SCAN+rVV10 of a compound with moments on an open d shell can be several times too narrow.", "r²SCAN+rVV10 can choose the wrong magnetic order, or give one to a crystal that really has none."], "caution": "Some of these results are doubtful; see the notes after them.", "structure": {"cell": {"a": 7.973, "b": 8.393, "c": 9.315, "alpha": 82.02, "beta": 73.78, "gamma": 77.41}, "sites": [["Co", "1a", 0, 0, 0], ["C", "2i", 0.0014, 0.7981, 0.7333], ["C", "2i", 0.2538, 0.1545, 0.7287], ["C", "2i", 0.2903, 0.4897, 0.8638], ["C", "2i", 0.3438, 0.3636, 0.9612], ["C", "2i", 0.3613, 0.8212, 0.9939], ["C", "2i", 0.3907, 0.94, 0.8659], ["C", "2i", 0.4063, 0.504, 0.2756], ["C", "2i", 0.4148, 0.1706, 0.6269], ["C", "2i", 0.4162, 0.5565, 0.7449], ["C", "2i", 0.4309, 0.9338, 0.3529], ["C", "2i", 0.4433, 0.0513, 0.232], ["C", "2i", 0.4735, 0.6991, 0.0602], ["N", "2i", 0.0156, 0.1481, 0.1523], ["N", "2i", 0.1849, 0.7024, 0.185], ["N", "2i", 0.1925, 0.8162, 0.0737], ["N", "2i", 0.2413, 0.043, 0.8462], ["N", "2i", 0.3557, 0.6303, 0.1785], ["H", "2i", 0.1303, 0.2335, 0.717], ["H", "2i", 0.1502, 0.5397, 0.8769], ["H", "2i", 0.2476, 0.3108, 0.0508], ["H", "2i", 0.302, 0.9248, 0.4295], ["H", "2i", 0.2988, 0.4609, 0.3609], ["H", "2i", 0.3254, 0.1348, 0.2148], ["H", "2i", 0.3709, 0.6561, 0.6694], ["H", "2i", 0.4169, 0.2639, 0.5342], ["Se", "2i", 0.0223, 0.713, 0.564]], "relaxed_in": "r²SCAN+rVV10", "starting_structure": "a measured one from the Crystallography Open Database"}, "values": {"sites": {"Co": {"Vzz_1e21_V_per_m2": -12.3, "asymmetry": 0.44, "Vzz_axis": "at 88° to its shortest bond (to N)", "isotope": "59Co", "quadrupole_coupling_size_MHz": 125, "highest_NQR_line_MHz": 26.3}, "C1": {"Vzz_1e21_V_per_m2": -3.38, "asymmetry": 0.14}, "C2": {"Vzz_1e21_V_per_m2": 3.28, "asymmetry": 0.8}, "C3": {"Vzz_1e21_V_per_m2": 3.3, "asymmetry": 0.18}, "C4": {"Vzz_1e21_V_per_m2": 2.64, "asymmetry": 0.55}, "C5": {"Vzz_1e21_V_per_m2": -1.14, "asymmetry": 0.39}, "C6": {"Vzz_1e21_V_per_m2": 2.19, "asymmetry": 0.92}, "C7": {"Vzz_1e21_V_per_m2": -3.22, "asymmetry": 0.01}, "C8": {"Vzz_1e21_V_per_m2": 2.73, "asymmetry": 0.16}, "C9": {"Vzz_1e21_V_per_m2": 2.78, "asymmetry": 0.12}, "C10": {"Vzz_1e21_V_per_m2": 4.01, "asymmetry": 0.04}, "C11": {"Vzz_1e21_V_per_m2": 2.78, "asymmetry": 0.18}, "C12": {"Vzz_1e21_V_per_m2": -2.52, "asymmetry": 0.33}, "N1": {"Vzz_1e21_V_per_m2": -3.47, "asymmetry": 0.12, "isotope": "14N", "quadrupole_coupling_size_MHz": 1.71, "highest_NQR_line_MHz": 1.34}, "N2": {"Vzz_1e21_V_per_m2": 8.92, "asymmetry": 0.59, "isotope": "14N", "quadrupole_coupling_size_MHz": 4.41, "highest_NQR_line_MHz": 3.96}, "N3": {"Vzz_1e21_V_per_m2": -7.9, "asymmetry": 0.29, "isotope": "14N", "quadrupole_coupling_size_MHz": 3.9, "highest_NQR_line_MHz": 3.21}, "N4": {"Vzz_1e21_V_per_m2": -6.95, "asymmetry": 0.04, "isotope": "14N", "quadrupole_coupling_size_MHz": 3.43, "highest_NQR_line_MHz": 2.61}, "N5": {"Vzz_1e21_V_per_m2": -3.65, "asymmetry": 0.94, "isotope": "14N", "quadrupole_coupling_size_MHz": 1.8, "highest_NQR_line_MHz": 1.77}, "H1": {"Vzz_1e21_V_per_m2": 2.7, "asymmetry": 0.08, "isotope": "2H", "quadrupole_coupling_size_MHz": 0.187, "highest_NQR_line_MHz": 0.144}, "H2": {"Vzz_1e21_V_per_m2": 2.86, "asymmetry": 0.06, "isotope": "2H", "quadrupole_coupling_size_MHz": 0.198, "highest_NQR_line_MHz": 0.151}, "H3": {"Vzz_1e21_V_per_m2": 2.83, "asymmetry": 0.08, "isotope": "2H", "quadrupole_coupling_size_MHz": 0.195, "highest_NQR_line_MHz": 0.151}, "H4": {"Vzz_1e21_V_per_m2": 2.75, "asymmetry": 0.04, "isotope": "2H", "quadrupole_coupling_size_MHz": 0.19, "highest_NQR_line_MHz": 0.144}, "H5": {"Vzz_1e21_V_per_m2": 2.76, "asymmetry": 0.11, "isotope": "2H", "quadrupole_coupling_size_MHz": 0.191, "highest_NQR_line_MHz": 0.148}, "H6": {"Vzz_1e21_V_per_m2": 2.91, "asymmetry": 0.08, "isotope": "2H", "quadrupole_coupling_size_MHz": 0.201, "highest_NQR_line_MHz": 0.155}, "H7": {"Vzz_1e21_V_per_m2": 2.86, "asymmetry": 0.07, "isotope": "2H", "quadrupole_coupling_size_MHz": 0.198, "highest_NQR_line_MHz": 0.152}, "H8": {"Vzz_1e21_V_per_m2": 2.97, "asymmetry": 0.07, "isotope": "2H", "quadrupole_coupling_size_MHz": 0.205, "highest_NQR_line_MHz": 0.157}, "Se": {"Vzz_1e21_V_per_m2": 54.6, "asymmetry": 0.05}}}, "ground_state": {"method": "r²SCAN+rVV10", "program": "dft", "energy_above_hull_meV_per_atom": 270, "magnetic_order": "ferromagnetic", "kind_of_order_is_decided_in_this_method": false}, "notes_on_the_results": {"notes": ["By Löwdin's projections, Co's d orbitals hold 7.26 electrons, and dxy + dx²−y² − (dxz + dyz)/2 − dz² is −0.44, with z along the axis of Vzz. These counts move charge from anions to cations, so they compare only between sites with like neighbours, and to about 0.03 electron. A positive imbalance makes Vzz more positive, but uneven p orbitals, which aren't counted, often outweigh it.", "Where the asymmetry is near 1, Vzz's sign and axis say little.", "The remaining notes are on the crystal's structure and ground state.", "The magnetic order is undecided, since the lowest states are too close to rank with confidence. The spins lie 8.0 Å or more apart and hardly couple, so they would be paramagnetic at all but the lowest temperatures.", "The gap depends on the order: in r²SCAN+rVV10 and on the same k-points, another state, with opposed spins and no net moment, has a gap that is 0.06 eV wider.", "With one of its ions in another spin state, the crystal lies lower than in the state to which the values belong."]}, "run_times": {"this_property": ["r²SCAN+rVV10 single point with electric field gradients (53 atoms, 80 k-points, spin-polarised): 2.3 min on 16 vCPUs (Intel Xeon).", "r²SCAN+rVV10 single point (53 atoms, 80 k-points, spin-polarised): 2.6 min on 16 vCPUs (AMD EPYC).", "Together these used 79 vCPU-minutes."]}}